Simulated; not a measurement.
{"formula": "CuHg2AlSe4", "space_group": "I-4", "property": "point defect", "of": {"defect": "Cu on Hg's site", "site": ["Hg", "2b", 0, 0, 0.5]}, "method": {"name": "r²SCAN+rVV10 supercell at one k-point, searched from several starting structures in PBEsol, corrected for its size, and set against HSE06's band edges", "program": "VASP 6.6.1, with our DFT code for the band edges and the permittivity, and pydefect 0.10.1 for the correction", "known_error": "This sort of defect wasn't checked systematically, but donors' levels deeper than 0.1 eV were 0.4 eV from measured ones on average, and anion vacancies' 0.6 eV; formation energies were 0.5 eV off for Schottky and Frenkel pairs, nearly all in halides, and a like calculation of neutral oxygen vacancies was 0.8 eV off."}, "notes": ["Charges from +1 to −3 were calculated, in a supercell of 48 atoms whose images lie 10.9 Å apart. There, at one mean-value k-point, away from Γ, VASP relaxed 14 defect structures with PBEsol, and then, with r²SCAN+rVV10, the best at each charge that the defect held. A relaxation stops, often at its first step in the second functional, once it is predicted to gain under 4 meV more in the first or 8 meV in the second, and that gain is counted. One that runs out of steps may have up to 50 meV left. The size correction (after Kumagai and Oba) uses a static permittivity of 16.1 to 18.8 by axis, from our DFT code's perturbation theory with r²SCAN. That functional gives this crystal a direct gap of only 0.18 eV, so the permittivity is a rough one, from a coarse k-mesh that avoids the points of high symmetry. Of two sites it is on the one that is lowest at a charge of −1, by 0.03 eV in PBEsol. Its other charges were started only there, and on another site its levels may differ.", "Where Cu has a partly filled d or f shell, its levels are less sure, since r²SCAN misplaces such a shell.", "The remaining notes are on the crystal's structure and ground state.", "r²SCAN+rVV10 puts Cu's and Ag's filled d levels too high, so such a compound's gap is typically 0.6 to 1.1 eV too narrow, and can close."], "caution": "Some of these results are doubtful; see the notes after them.", "values": {"host_band_gap_eV": 0.87, "stable_charges": [0, -1], "transition_levels": [{"charges": "0/-1", "above_valence_band_eV": 0.1, "below_conduction_band_eV": 0.77, "kind": "probably a shallow acceptor"}], "formation_energy_with_fermi_level_at_valence_band_top_eV": {"0": 0.61, "-1": 0.71}, "formation_energy_with_fermi_level_in_mid_gap_eV": 0.27, "growth_for_these_energies": {"favours_the_defect": "most", "chemical_potentials_from_elements_at_0_K_eV": {"Cu": -0.13, "Hg": -0.25}, "in_equilibrium_with": ["the phases into which the crystal would decompose, in its place", "solid HgSe from the Materials Project", "solid CuAlSe₂ from the Materials Project", "solid Cu₂AlSe₃ from OQMD"]}, "opposite_growth": {"chemical_potentials_from_elements_at_0_K_eV": {"Cu": -0.1, "Hg": 0.0}, "in_equilibrium_with": ["the phases into which the crystal would decompose, in its place", "elemental Hg", "solid CuAlSe₂ from the Materials Project", "solid HgAl₂Se₄ from the Materials Project"], "adds_to_formation_energy_eV": 0.22}, "unpaired_electrons": {"0": 1, "-1": 0}}, "structure": {"cell": {"a": 5.887, "c": 11.466}, "sites": [["Cu", "2a", 0, 0, 0], ["Hg", "2b", 0, 0, 0.5], ["Hg", "2c", 0, 0.5, 0.25], ["Al", "2d", 0, 0.5, 0.75], ["Se", "8g", 0.21, 0.2506, 0.8758]], "relaxed_in": "r²SCAN+rVV10", "starting_structure": "a calculated one from the Alexandria database"}, "ground_state": {"method": "r²SCAN+rVV10", "program": "our DFT code", "energy_above_hull_meV_per_atom": 7, "magnetic_order": "none"}, "notes_on_the_results": {"notes": ["Aligned by the mean electrostatic potential, HSE06's valence-band top lies 0.49 eV below r²SCAN+rVV10's, and its conduction-band bottom 0.23 eV above r²SCAN+rVV10's, whose gap is 0.16 eV with the supercell's settings. These values leave out spin–orbit coupling, which narrows the ground state's gap by 0.05 eV. Unless it is said below, a deep level stays put while those edges move, so its depth changes by that edge's shift.", "At a charge of 0 the hole has a wide orbital made of the band's own states, so that hole's energy is counted from the valence-band top, and moves with it from r²SCAN to HSE06.", "At a charge of −1, it has 4 Se at 2.43 Å, where Hg had 4 Se at 2.66 Å. At a charge of 0, with one unpaired electron and 41% of the atoms' spin on four Cu, it has 4 Se at 2.43 Å, where Hg had 4 Se at 2.66 Å.", "These energies put the crystal 7 meV per atom above its competing phases of other formulas, which is within the functional's error, so it is taken as level with them, which narrows the chemical potentials' range or fixes them.", "With the Fermi level less than 0.16 eV below the conduction-band bottom its energy is below zero, so it would form until it had pushed the Fermi level back.", "The level (0/−1) is probably shallow, since nearly all of its depth is the correction for the cell's size. Only the nearest neighbours are listed, so longer bonds may be left out."]}, "run_times": {"this_property": ["Our DFT code, r²SCAN single point, 2 runs (8 atoms): 8 s (4×4×4 k-mesh) and 17 s (200 k-points) on 4 vCPUs (AMD EPYC).", "Our DFT code, r²SCAN single point with band energies, 4 runs (8 atoms): from 13 s (128 k-points, bands at 3 k-points) to 29 s (128 k-points, bands at 97 k-points) on 4 vCPUs (AMD EPYC), summing to 69 s.", "Our DFT code, HSE06 single point with band energies, 2 runs (8 atoms, 75 k-points): 59 s (bands at 1 k-point) and 81 s (bands at 3 k-points) on 16 vCPUs (AMD EPYC).", "Our DFT code, HSE06 single point (8 atoms, 75 k-points): 58 s on 16 vCPUs (AMD EPYC).", "Our DFT code, r²SCAN DFPT permittivity and Born charges with their ground state (8 atoms, 4×4×4 k-mesh): 3.1 min on 16 vCPUs (AMD EPYC).", "Our DFT code, r²SCAN DFPT Γ-point phonons with their ground state (8 atoms, 4×4×4 k-mesh): 12 min on 16 vCPUs (AMD EPYC).", "pydefect, finite-size charge corrections, 13 runs: 2 s each on 4 vCPUs (Intel Xeon), summing to 26 s.", "Its runs, timed or not, include those on the perfect crystal, and any on an element, but not those behind its hull of competing phases."]}}